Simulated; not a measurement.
{"formula": "ScCo", "space_group": "Pm-3m", "property": "surface energy and work function", "of": {"face": "(1 0 0)", "termination": "half a plane of Co, with Sc at 1.55 Å beneath it as cut"}, "method": {"name": "r²SCAN on a slab", "program": "dft", "known_error": "In our r²SCAN tests on four faces of Fe and Ni, work functions were 0.25 to 1.0 eV too low, and Fe's mean surface energy matched measurement; other magnets' are untested."}, "notes": ["The slab was started in the crystal's magnetic order, and no other was tried at the face.", "The surface stress is rough: in our test on one face of a metal, it went from 0.8 to 1.9 N/m with the mesh and the thickness.", "The moments are sizes, for each element's outermost atoms, however deep those lie. Each is within a sphere whose radius is about 0.4 of its atom's shortest bond, so a change in that bond at the face changes the value by that alone.", "The cut leaves half of one plane on each side, and a face that ends in a whole plane can have very different values.", "The slab is bare and stoichiometric. A learned potential (PET-OMat) chose its cut and starting positions, from which r²SCAN relaxed it. A reconstruction may have been missed, and no other thickness was tried.", "The remaining notes are on the crystal's structure and ground state.", "r²SCAN can give a metal moments that are too large, or that the real one lacks, and can choose the wrong order."], "caution": "The crystal's structure or ground state is in some doubt; see the notes after the results.", "values": {"surface_energy_J_per_m2": 2.23, "work_function_eV": 3.94, "tensile_surface_stress_averaged_over_directions_N_per_m": 0.0, "outer_atoms_move_out_from_slab_middle_A": {"Co": -0.35}, "moment_within_spheres_of_topmost_atoms_μB": {"Co": 1.18}, "their_moment_within_spheres_in_the_crystal_μB": {"Co": 1.18}}, "structure": {"cell": {"a": 3.138}, "sites": [["Sc", "1a", 0, 0, 0], ["Co", "1b", 0.5, 0.5, 0.5]], "relaxed_in": "r²SCAN", "starting_structure": "a measured one from the Crystallography Open Database", "slab": {"atoms": 24, "thickness_A": 18.5, "surface_cell": {"a": 3.16, "b": 6.32, "gamma": 90.0}}}, "ground_state": {"method": "r²SCAN", "program": "dft", "energy_above_hull_meV_per_atom": 0, "magnetic_order": "antiferromagnetic"}, "notes_on_the_results": {"notes": ["The cut breaks 40.0 Sc–Co (2.72 Å), 20.0 Co–Co (3.09 to 3.16 Å) and 10.0 Sc–Sc (3.09 Å) bonds per nm², for the two new faces together.", "Another cut of this face gives 2.16 J/m², as the mean of its two sides.", "The remaining notes are on the crystal's structure and ground state.", "In its magnetic order, a distortion strains the crystal by up to 1.5%, which is averaged out in the structure that is given."]}, "run_times": {"this_property": ["The learned potential PET-OMat, first guess at the structure, which DFT may not use (4 atoms): 9 s on 4 vCPUs (AMD EPYC).", "The learned potential PET-OMat, screening and relaxations of candidate slabs, 3 runs (at most 96 atoms): from 21 s (1 face) to 86 s (7 faces) on 16 vCPUs, summing to 2.7 min.", "r²SCAN relaxation in a fixed cell (20 atoms, 54 k-points, spin-polarised, cell with vacuum, 4 steps): 1.9 min on 4 vCPUs (AMD EPYC 9R45).", "r²SCAN relaxation in a fixed cell, 3 runs (spin-polarised, cell with vacuum): from 24 s (12 atoms, 144 k-points, 4 steps) to 21 min (48 atoms, 25 k-points, 8 steps) on 16 vCPUs, summing to 23 min.", "r²SCAN single point, 3 runs (spin-polarised): from 35 s (4 atoms, 3,564 k-points) to 9.7 min (20 atoms, 117 k-points, cell with vacuum) on 4 vCPUs, summing to 11 min.", "r²SCAN single point, 3 runs (spin-polarised): from 25 s (8 atoms, 1,782 k-points) to 90 s (24 atoms, 162 k-points, cell with vacuum) on 16 vCPUs (AMD EPYC), summing to 2.5 min.", "r²SCAN single point, 2 runs (spin-polarised): 6 s (8 atoms, 1,764 k-points) and 16 s (48 atoms, 49 k-points, cell with vacuum) on one H100 GPU.", "Together these used 8.5 vCPU-hours and 22 s of an H100.", "These runs were for 4 cuts of its faces together."]}}